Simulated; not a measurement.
{"formula": "Cs2La2CeS6", "space_group": "C2/m", "property": "lattice thermal conductivity", "of": {"temperature_K": 300}, "method": {"name": "the phonons' Boltzmann equation with three-phonon, four-phonon and isotope scattering, and wave-like tunnelling between branches, on forces from r²SCAN+rVV10", "program": "The DFT code, phono3py 4.13 and FourPhonon 1.3, with our own scripts for the force constants", "known_error": "In our test of r²SCAN near 300 K on 44 crystals that are bonded in three dimensions, it lay typically 13% above single crystals' measured values and 50% above polycrystals', and one in ten was off by a factor of 2."}, "notes": ["La and Ce are ordered here on sites with like surroundings, over which a real sample may mix them at random. The conductivity is the ordered model's. Scattering by disorder is left out, so the disordered alloy's may be several times lower, above all where it mixes unlike masses.", "The conductivity is a mean over directions, for the perfect lattice as it is at 0 K, whether or not that survives to this temperature.", "The force constants were fitted to the forces in 128 randomly displaced supercells, with Born charges found by perturbation theory with r²SCAN.", "The strongest bonds set the cubic forces' share, which says little of a loosely held atom.", "The carriers' medians are weighted by the heat that each mode carries, and that of the free path needn't be the product of the other two. These medians follow whichever modes still carry the heat, so more scattering can raise them.", "The carriers' speed along a direction is only its part that way, and the figures that name no direction are of the mean.", "Branches are counted from the lowest at each wavevector.", "The phonons' mesh has 810 wavevectors, and a listed mode's share of the heat is that of all its equivalent wavevectors together. The modes nearest Γ also stand for the longer waves that the mesh misses, so their shares, and those of the lowest frequencies, depend on the mesh.", "Tunnelling between branches is in the conductivity, and is left out of the shares of the heat and of the medians.", "An element's sites are numbered in the order in which the structure lists them.", "Wavevectors q are in the reciprocal axes of the conventional cell.", "The remaining notes are on the crystal's structure and ground state.", "r²SCAN leaves the 4f electron of trivalent Ce at the Fermi level, which can make an insulator a metal. A partly filled 4f shell has several states in r²SCAN, and a calculation can end in one that is up to 0.1 eV per atom above the lowest.", "The gap in r²SCAN+rVV10 is typically 20 to 30% too narrow, by our tests."], "caution": "The crystal's structure or ground state is in some doubt; see the notes after the results.", "values": {"conductivity_W_per_m_K": 2.1, "conductivity_by_axis_W_per_m_K": {"a": 2.7, "b": 2.4, "c": 1.4}, "principal_conductivities_W_per_m_K": [1.3, 2.4, 2.7], "isotopically_pure_conductivity_W_per_m_K": 2.1, "conductivity_in_100_nm_grains_W_per_m_K": 1.7, "conductivity_by_axis_within_one_100_nm_grain_W_per_m_K": {"a": 2.2, "b": 2.0, "c": 1.1}, "frequency_below_which_heat_is_carried_in_100_nm_grains_cm-1": {"50%": 65, "90%": 118}, "percent_of_heat_by_the_lowest_three_branches_in_100_nm_grains": 31, "lattice_thermal_diffusivity_mm2_per_s": 1.8, "isochoric_heat_capacity_MJ_per_m3_K": 1.15, "heat_carriers": {"median_free_path_nm": 12, "median_speed_km_per_s": 2.0, "median_lifetime_ps": 7.4, "percent_of_heat_capacity_that_carries_half_the_heat": 4.6}, "heat_carriers_along_the_best_direction": {"median_speed_km_per_s": 1.6, "median_lifetime_ps": 7.0, "percent_of_heat_capacity_that_carries_half_the_heat": 2.9}, "heat_carriers_along_the_worst_direction": {"median_speed_km_per_s": 1.1, "median_lifetime_ps": 11, "percent_of_heat_capacity_that_carries_half_the_heat": 0.87}, "frequency_below_which_heat_is_carried_cm-1": {"50%": 59, "90%": 114}, "percent_of_heat_by_frequency_cm-1": {"0 to 20": 14, "20 to 40": 22, "40 to 60": 14, "60 to 80": 15, "80 to 100": 14, "100 to 120": 12, "120 to 140": 4, "over 140": 4}, "percent_of_heat_by_branch": {"1": 12, "2": 15, "3": 14, "4": 4, "5": 4, "6": 4, "7 to 33": 48}, "modes_that_carry_the_most_heat": [{"branch": 3, "at": "q = (1/9, 0, 0)", "equivalent_wavevectors": 2, "frequency_cm-1": 21, "speed_km_per_s": 3.8, "lifetime_ps": 49, "percent_of_heat": 1.8}, {"branch": 3, "at": "q = (0, 0, 1/9)", "equivalent_wavevectors": 2, "frequency_cm-1": 16, "speed_km_per_s": 3.5, "lifetime_ps": 63, "percent_of_heat": 1.6}, {"branch": 2, "at": "q = (1/9, 0, −1/9)", "equivalent_wavevectors": 2, "frequency_cm-1": 12, "speed_km_per_s": 2.1, "lifetime_ps": 120, "percent_of_heat": 1.3}, {"branch": 3, "at": "q = (0, 1/5, 0)", "equivalent_wavevectors": 2, "frequency_cm-1": 22, "speed_km_per_s": 3.9, "lifetime_ps": 31, "percent_of_heat": 1.3}, {"branch": 2, "at": "q = (0, 1/5, 1/9)", "equivalent_wavevectors": 4, "frequency_cm-1": 16, "speed_km_per_s": 2.4, "lifetime_ps": 51, "percent_of_heat": 1.3}, {"branch": 1, "at": "q = (0, 1/5, 1/9)", "equivalent_wavevectors": 4, "frequency_cm-1": 15, "speed_km_per_s": 2.3, "lifetime_ps": 48, "percent_of_heat": 1.1}, {"branch": 2, "at": "q = (0, 1/5, 0)", "equivalent_wavevectors": 2, "frequency_cm-1": 13, "speed_km_per_s": 2.5, "lifetime_ps": 56, "percent_of_heat": 0.9}, {"branch": 2, "at": "q = (1/9, 1/5, 0)", "equivalent_wavevectors": 4, "frequency_cm-1": 18, "speed_km_per_s": 2.3, "lifetime_ps": 37, "percent_of_heat": 0.9}], "heat_capacity_weighted_anharmonic_linewidth_percent_of_frequency": 1.7, "cubic_forces_at_classical_thermal_displacements_percent_of_harmonic": 20, "four_phonon_percent_of_heat_carrying_phonons_scattering": 10, "tunnelling_percent_of_conductivity": 5}, "structure": {"cell": {"a": 7.332, "b": 12.617, "c": 8.477, "beta": 106.99}, "sites": [["Cs", "4g", 0, 0.17, 0], ["La", "4h", 0, 0.3342, 0.5], ["Ce", "2c", 0, 0, 0.5], ["S", "4i", 0.253, 0, 0.3188], ["S", "8j", 0.2195, 0.1602, 0.6809]], "relaxed_in": "r²SCAN+rVV10", "starting_structure": "a calculated one from the Alexandria database"}, "ground_state": {"method": "r²SCAN+rVV10", "program": "dft", "energy_above_hull_meV_per_atom": 42, "magnetic_order": "none"}, "notes_on_the_results": {"notes": ["The direction of the lowest principal value lies 3° from the normal to a and b.", "The conductivity would be 11% higher without four-phonon scattering, and 1% lower in the relaxation-time approximation.", "Our own correction for the longest sound waves, which phono3py's mesh samples poorly, gives 7% of the conductivity.", "The grains' walls are taken to scatter every phonon. The conductivity in grains includes 0.11 W/(m K) of tunnelling, which was calculated again with the walls' scattering added to the modes' widths. The values by axis within one grain include tunnelling.", "Tunnelling isn't calculated again for the mean values without four-phonon scattering and with one isotope of each element, but is held at 0.11 W/(m K).", "By the fitted force constants, the lowest optical mode at Γ is 50 cm⁻¹, moving the atoms mostly along a, with 68% of its kinetic energy on Cs, 14% on La and 11% on Ce; and the lowest mode of the waves that double the cell, at q = (0, 0, 1/2), is 29 cm⁻¹, moving the atoms mostly along b, with 50% of its kinetic energy on La, 28% on S (19% on S2) and 21% on Ce. Under 40 cm⁻¹ the fit can be off by tens of cm⁻¹, and can hide a weak instability. A mode can be low because its atoms are heavy, so these shares needn't show which atom is held most loosely.", "A separate calculation of its harmonic spectrum, by frozen waves, found no imaginary mode at its own wavevectors.", "The remaining notes are on the crystal's structure and ground state.", "Its Ce comes out tetravalent, with no moment, which is doubtful in a compound without N, O, F or Cl: in our tests Ce was trivalent in all 30 such compounds that had a gap and a measured structure, though most of their formulas ask for that. So the real crystal, if it exists, may have moments on Ce, and then a narrower gap or none, whatever the method's usual error."]}, "run_times": {"this_property": ["Drawing of randomly displaced supercells: 1 s on 4 vCPUs (AMD EPYC).", "r²SCAN+rVV10 single point, 132 runs: from 5 s (33 atoms, 6 k-points) to 43 s (55 atoms, 12 k-points) on 16 vCPUs, summing to 44 min.", "r²SCAN DFPT permittivity and Born charges with their ground state (11 atoms, 63 k-points, 128-point k-mesh for the field's response in a reduced basis, 256-point k-mesh for the sum of the electric susceptibility): 4.7 min on 16 vCPUs (Intel Xeon).", "phono3py and FourPhonon, phonon Boltzmann transport with three-phonon scattering and randomly sampled four-phonon processes, after a fit of force constants to given forces (11 atoms, 810 three-phonon q-points): 8.1 min on 16 vCPUs (AMD EPYC).", "Together these used 15 vCPU-hours."]}}